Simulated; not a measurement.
{"formula": "SrAg6Zn2", "space_group": "P4/mmm", "property": "Bader charges", "method": {"name": "r²SCAN, with Bader's analysis of the density", "program": "our DFT code", "known_error": "In our tests on over 100 crystals, our DFT code's and VASP's mean charges of an element differed by 0.01 e in the median, and by about 0.3 e at most, in perchlorates, where our DFT code's match a calculation with all the electrons."}, "notes": ["Sites are numbered by element in the order of the structure's list, and are given only where an element's atoms differ by 0.05 e or more.", "A Bader charge is not an oxidation state: in a salt it's usually smaller, and in an alloy it also counts how the atoms share the space.", "Our own script averages the atoms' charges, and gives any maximum of the density on a bond between two like atoms of a non-metal or metalloid to those atoms.", "Electrons between the atoms, as in an electride, count as an atom's unless the density has a maximum there."], "structure": {"cell": {"a": 4.269, "c": 9.583}, "sites": [["Sr", "1a", 0, 0, 0], ["Ag", "1b", 0, 0, 0.5], ["Ag", "1d", 0.5, 0.5, 0.5], ["Ag", "4i", 0, 0.5, 0.2964], ["Zn", "2h", 0.5, 0.5, 0.1331]], "relaxed_in": "r²SCAN", "starting_structure": "a calculated one from the Alexandria database"}, "values": {"mean_charges_e": {"Sr": 1.38, "Ag": -0.17, "Zn": -0.19}, "charges_of_unlike_sites_e": {"Ag1": -0.01, "Ag2": -0.02, "Ag3": -0.24}, "mean_basin_volumes_Å3": {"Sr": 19.4, "Ag": 19.5, "Zn": 19.1}}, "ground_state": {"method": "r²SCAN", "program": "our DFT code", "energy_above_hull_meV_per_atom": 46, "magnetic_order": "none"}, "run_times": {"this_property": ["Our DFT code, r²SCAN single point with Bader charges (9 atoms, 512 k-points): 28 s on 4 vCPUs (AMD EPYC)."]}}